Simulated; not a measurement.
{"series": "AlBr* → Al* + Br*, on the clean faces of conductors", "what_changes": "the face", "about": "These values are gathered from the members' own records, and the series may have further members that aren't given here. A pair of members is compared in the methods that have both. The methods disagree on it if two put it in opposite orders, each by more than any stated margin, and it's otherwise too close to tell if one is within that margin. Signs are counted likewise. A percentage is null where the mean size is within the margin. Agreement between methods doesn't show that they're right.", "quantities": [{"quantity": "the reaction's energy, in eV", "methods_and_checks": ["Plane-wave PAW DFT. rev-vdW-DF2 made the structures and vibrations, from starts that learned potentials proposed, and r²SCAN+rVV10, optB88-vdW and RPBE are single points on those structures. optB88-vdW is close kin to rev-vdW-DF2, so their agreement shows little, and RPBE has no dispersion, so it binds large fragments too weakly. A star marks what is adsorbed. Each fragment is alone in its cell on a clean face, where a film that grows is crowded and rough. Energies are electronic, with no zero-point energy unless they say so. Against 9 binding energies of H, O and small molecules on Ru, Rh and Ir, derived from measurements, the mean absolute error was 0.33 eV (29% of the mean size) in rev-vdW-DF2, 0.49 (43%) in r²SCAN+rVV10, 0.33 (29%) in optB88-vdW and 0.29 (25%) in RPBE. In rev-vdW-DF2, all of them were too strong. RPBE's error is mostly that of NH₃ and two alkanes, which it binds too weakly or not at all. In rev-vdW-DF2, 7 differences between them of over 0.2 eV (0.61 on average) were 25% off, and 100% had the right sign. So rev-vdW-DF2 missed our pass mark (0.2 eV and 25%, with differences under 50% off and 85% right in sign). Trends between faces are barely tested. No measured case had a halogen, a precursor or a large ligand, or was on Mo or a compound. In all 26 whole reactions that were checked against tabulated enthalpies (of metal halides, carbonyls and RuO₄), all four methods put the way from the gaseous precursor to the film too far uphill, by a mean 1.6 to 1.9 eV a molecule (47% to 57% of the mean size). Their spread doesn't show this error, and how it's shared among the steps is unknown."], "members": [{"member": "Al₃Sc(111)", "rev-vdW-DF2": -0.16, "r²SCAN+rVV10": -0.09, "optB88-vdW": -0.16, "RPBE": 0.17}, {"member": "Al₃Ta(110)", "note": "AlBr* moves an atom of the slab by 0.83 Å, so it doesn't simply lie on the face as that was cut.", "rev-vdW-DF2": -0.3, "r²SCAN+rVV10": -0.31, "optB88-vdW": -0.28, "RPBE": -0.36}, {"member": "Al₃Ti(110)", "rev-vdW-DF2": 0.22, "r²SCAN+rVV10": 0.28, "optB88-vdW": 0.22, "RPBE": 0.27}, {"member": "D0₂₃-ZrAl₃(110)", "rev-vdW-DF2": -0.38, "r²SCAN+rVV10": -0.34, "optB88-vdW": -0.37, "RPBE": -0.3}, {"member": "Mo(110)", "rev-vdW-DF2": -0.55, "r²SCAN+rVV10": -0.56, "optB88-vdW": -0.49, "RPBE": -0.11}, {"member": "Mo(111)", "rev-vdW-DF2": -0.5, "r²SCAN+rVV10": -0.61, "optB88-vdW": -0.49, "RPBE": -0.38}, {"member": "Mo(321)", "rev-vdW-DF2": -0.43, "r²SCAN+rVV10": -0.44, "optB88-vdW": -0.45, "RPBE": -0.45}, {"member": "W(110)", "rev-vdW-DF2": -0.35, "r²SCAN+rVV10": -0.4, "optB88-vdW": -0.27, "RPBE": 0.06}, {"member": "γ-TiAl(110)", "rev-vdW-DF2": 0.79, "r²SCAN+rVV10": 0.95, "optB88-vdW": 0.79, "RPBE": 0.89}], "agreement": {"margin": 0.05, "all methods but RPBE": {"on_each_member's_sign": {"agree": 9, "disagree": 0}, "on_each_pair's_order": {"agree": 28, "disagree": 1, "too_close_to_tell": 7}}, "all methods": {"on_each_member's_sign": {"agree": 7, "disagree": 2}, "on_each_pair's_order": {"agree": 25, "disagree": 7, "too_close_to_tell": 4}}, "r²SCAN+rVV10 against rev-vdW-DF2": {"on_each_member's_sign": {"agree": 9, "disagree": 0}, "on_each_pair's_order": {"agree": 30, "disagree": 0, "too_close_to_tell": 6}, "mean_difference": 0.0156, "mean_absolute_difference_as_percent_of_the_mean_size": 14.1, "mean_absolute_difference_in_changes_between_members_as_percent_of_their_mean_size": 20.0}, "optB88-vdW against rev-vdW-DF2": {"on_each_member's_sign": {"agree": 9, "disagree": 0}, "on_each_pair's_order": {"agree": 30, "disagree": 0, "too_close_to_tell": 6}, "mean_difference": 0.0178, "mean_absolute_difference_as_percent_of_the_mean_size": 5.4, "mean_absolute_difference_in_changes_between_members_as_percent_of_their_mean_size": 7.7}, "RPBE against rev-vdW-DF2": {"on_each_member's_sign": {"agree": 7, "disagree": 2}, "on_each_pair's_order": {"agree": 26, "disagree": 5, "too_close_to_tell": 5}, "mean_difference": 0.161, "mean_absolute_difference_as_percent_of_the_mean_size": 43.8, "mean_absolute_difference_in_changes_between_members_as_percent_of_their_mean_size": 47.8}}}, {"quantity": "the barrier, as the rise from the reactants to the highest of them, the top and the products, in eV", "methods_and_checks": ["Plane-wave PAW DFT. rev-vdW-DF2 made the structures and vibrations, from starts that learned potentials proposed, and r²SCAN+rVV10, optB88-vdW and RPBE are single points on those structures. optB88-vdW is close kin to rev-vdW-DF2, so their agreement shows little, and RPBE has no dispersion, so it binds large fragments too weakly. A star marks what is adsorbed. Each fragment is alone in its cell on a clean face, where a film that grows is crowded and rough. Energies are electronic, with no zero-point energy unless they say so. Against 15 barriers of small molecules on Ru, Rh, Ir and NiAl, derived from measurements (three are those of functionals that match molecular beams, one of them RPBE), the mean absolute error was 0.41 eV (46% of the mean size) in rev-vdW-DF2, 0.50 (55%) in r²SCAN+rVV10, 0.35 (39%) in optB88-vdW and 0.16 (18%) in RPBE. On average rev-vdW-DF2 put the 7 from the gas 0.56 eV (77%) too low, the 5 splittings on the surface 0.29 eV (31%) too low and the 3 recombinations 0.28 eV (22%) too high. In rev-vdW-DF2, 29 differences between them of over 0.2 eV (0.87 on average) were 58% off, and 86% had the right sign. So rev-vdW-DF2 missed our pass mark (0.2 eV and 25%, with differences under 50% off and 85% right in sign). RPBE met it. Trends between faces are barely tested. No measured case had a halogen, a precursor or a large ligand, or was on Mo or a silicide. In all 26 whole reactions that were checked against tabulated enthalpies (of metal halides, carbonyls and RuO₄), all four methods put the way from the gaseous precursor to the film too far uphill, by a mean 1.6 to 1.9 eV a molecule (47% to 57% of the mean size). Their spread doesn't show this error, and how it's shared among the steps is unknown."], "members": [{"member": "Al₃Sc(111)", "rev-vdW-DF2": 0.13, "r²SCAN+rVV10": 0.32, "optB88-vdW": 0.11, "RPBE": 0.42}, {"member": "Al₃Ta(110)", "note": "The saddle's mode hardly changes the reacting Al–Br distance, so it's mainly another motion, such as a turn, a slide or an approach to the slab. AlBr* moves an atom of the slab by 0.83 Å, so it doesn't simply lie on the face as that was cut.", "rev-vdW-DF2": 0.14, "r²SCAN+rVV10": 0.16, "optB88-vdW": 0.14, "RPBE": 0.01}, {"member": "Al₃Ti(110)", "rev-vdW-DF2": 0.61, "r²SCAN+rVV10": 0.75, "optB88-vdW": 0.61, "RPBE": 0.66}, {"member": "D0₂₃-ZrAl₃(110)", "rev-vdW-DF2": 0.23, "r²SCAN+rVV10": 0.36, "optB88-vdW": 0.23, "RPBE": 0.32}, {"member": "Mo(110)", "note": "The saddle's mode hardly changes the reacting Al–Br distance, so it's mainly another motion, such as a turn, a slide or an approach to the slab. ", "rev-vdW-DF2": 0.02, "r²SCAN+rVV10": 0.1, "optB88-vdW": 0.08, "RPBE": 0.44}, {"member": "Mo(111)", "rev-vdW-DF2": 0.07, "r²SCAN+rVV10": 0.11, "optB88-vdW": 0.06, "RPBE": 0.06}, {"member": "Mo(321)", "rev-vdW-DF2": 0.06, "r²SCAN+rVV10": 0.1, "optB88-vdW": 0.06, "RPBE": 0.08}, {"member": "W(110)", "rev-vdW-DF2": 0.2, "r²SCAN+rVV10": 0.25, "optB88-vdW": 0.28, "RPBE": 0.63}, {"member": "γ-TiAl(110)", "rev-vdW-DF2": 0.87, "r²SCAN+rVV10": 1.04, "optB88-vdW": 0.86, "RPBE": 0.98}], "agreement": {"margin": 0.05, "all methods but RPBE": {"on_each_member's_sign": {"agree": 8, "disagree": 0, "too_close_to_tell": 1}, "on_each_pair's_order": {"agree": 25, "disagree": 1, "too_close_to_tell": 10}}, "all methods": {"on_each_member's_sign": {"agree": 7, "disagree": 0, "too_close_to_tell": 2}, "on_each_pair's_order": {"agree": 21, "disagree": 6, "too_close_to_tell": 9}}, "r²SCAN+rVV10 against rev-vdW-DF2": {"on_each_member's_sign": {"agree": 8, "disagree": 0, "too_close_to_tell": 1}, "on_each_pair's_order": {"agree": 28, "disagree": 1, "too_close_to_tell": 7}, "mean_difference": 0.0956, "mean_absolute_difference_as_percent_of_the_mean_size": 36.9, "mean_absolute_difference_in_changes_between_members_as_percent_of_their_mean_size": 24.8}, "optB88-vdW against rev-vdW-DF2": {"on_each_member's_sign": {"agree": 8, "disagree": 0, "too_close_to_tell": 1}, "on_each_pair's_order": {"agree": 28, "disagree": 0, "too_close_to_tell": 8}, "mean_difference": 0.0111, "mean_absolute_difference_as_percent_of_the_mean_size": 7.7, "mean_absolute_difference_in_changes_between_members_as_percent_of_their_mean_size": 11.6}, "RPBE against rev-vdW-DF2": {"on_each_member's_sign": {"agree": 7, "disagree": 0, "too_close_to_tell": 2}, "on_each_pair's_order": {"agree": 24, "disagree": 4, "too_close_to_tell": 8}, "mean_difference": 0.141, "mean_absolute_difference_as_percent_of_the_mean_size": 66.5, "mean_absolute_difference_in_changes_between_members_as_percent_of_their_mean_size": 75.9}}}]}